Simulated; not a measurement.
{"formula": "SrCuF6", "space_group": "R-3m", "property": "band gap", "method": {"name": "HSE06, without phonons or spin–orbit coupling", "program": "dft", "known_error": "In our tests on 44 magnetic insulators of 3d metals, HSE06 missed the measured gap, mostly an edge of absorption, by 0.7 eV on average, and was usually too wide."}, "notes": ["The least direct gap is taken within one spin.", "HSE06's band edges were sought on its k-mesh, at points where the ground state's bands lie at or near their edges, and where its own levels pointed to a narrower gap. So a place that symmetry doesn't fix is usually taken from those bands, and is only rough.", "HSE06 can hold up moments and open a false gap in a compound of more than divalent copper that is really a metal.", "Coordinates of k are in the reciprocal axes of the conventional cell.", "The remaining notes are on the crystal's structure and ground state.", "Without a U, r²SCAN can turn an insulating oxide or halide with moments into a metal.", "r²SCAN can give a metal moments that are too large, or that the real one lacks, and can choose the wrong order."], "caution": "The crystal's structure or ground state is in some doubt; see the notes after the results.", "structure": {"cell": {"a": 7.162, "c": 6.618}, "sites": [["Sr", "3a", 0, 0, 0], ["Cu", "3b", 0, 0, 0.5], ["F", "18h", 0.1162, 0.8838, 0.6682]], "relaxed_in": "r²SCAN", "starting_structure": "a calculated one from the Alexandria database"}, "values": {"band_gap_eV": 0.71, "gap_type": "indirect", "valence_top_at": "near k = (0.5, 0.48, 0)", "conduction_bottom_at": "Γ", "least_direct_gap_eV": 0.87, "least_direct_gap_at": "near k = (0.5, 0.48, 0)", "sizes_of_the_largest_moments_within_atomic_spheres_μB": {"Cu": 0.59, "F": 0.14}}, "ground_state": {"method": "r²SCAN", "program": "dft", "energy_above_hull_meV_per_atom": 0, "band_gap_eV": 0.0, "magnetic_order": "ferromagnetic", "kind_of_order_is_decided_in_this_method": false}, "notes_on_the_results": {"notes": ["Both edges belong to the majority spin.", "The structure was relaxed as a metal's, since r²SCAN leaves it no gap.", "The remaining notes are on the crystal's structure and ground state.", "The crystal's relaxation moved far from the starting structure.", "The crystal's relaxation began in space group R-3 with 8 atoms in the primitive cell, and ended within 0.03 Å of the higher symmetry of space group R-3m.", "The magnetic order is undecided, since the lowest states are too close to rank with confidence."]}, "run_times": {"this_property": ["HSE06 single point with band energies, 4 runs (8 atoms, 168 k-points, spin-polarised): from 45 s (bands at 8 k-points) to 85 s (bands at 14 k-points) on 16 vCPUs (AMD EPYC), summing to 4.7 min.", "PBEsol+U single point, 6 runs (8 atoms, 3×3×3 k-mesh, spin-polarised): 5 to 7 s each on 4 vCPUs (AMD EPYC), summing to 40 s.", "PBEsol+U search for the lowest filling of the orbitals (8 atoms, 3×3×3 k-mesh, spin-polarised, light settings): 5 s on 4 vCPUs (AMD EPYC).", "Together these used 78 vCPU-minutes."]}}